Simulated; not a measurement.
{"formula": "NH4MnPO4·H2O", "space_group": "Pnma", "property": "altermagnetism and spin splitting", "method": {"name": "r²SCAN+U+rVV10 (U = 1.7 eV on Mn)", "program": "dft", "known_error": "Its classing of a given order agreed with a second analysis for all 137 antiferromagnets in our tests, so it is as sure as the calculated order and structure."}, "notes": ["In the calculated order, spins are opposed in all of the Mn–Mn pairs at 3.76 Å and in none at 4.83 Å. The real crystal's pattern can be another.", "The remaining notes are on the crystal's structure and ground state.", "In our tests on oxides of divalent Mn or Ni, the gap in r²SCAN with a U was mostly too narrow, by up to 1.8 eV.", "r²SCAN+U+rVV10 can choose the wrong magnetic order, or give one to a crystal that really has none."], "caution": "Some of these results are doubtful; see the notes after them.", "values": {"is_altermagnet": false, "largest_spin_moment_within_a_sphere_μB": 4.22, "best_other_order_less_best_altermagnet_meV_per_magnetic_atom": 0.0}, "structure": {"cell": {"a": 17.586, "b": 5.703, "c": 4.826}, "sites": [["N", "4c", 0.0139, 0.25, 0.2461], ["H", "4c", 0.4785, 0.25, 0.4275], ["H", "4c", 0.4822, 0.25, 0.0706], ["H", "8d", 0.0469, 0.1013, 0.2433], ["H", "8d", 0.1506, 0.1141, 0.8178], ["Mn", "4c", 0.2377, 0.25, 0.3738], ["P", "4c", 0.3504, 0.25, 0.8062], ["O", "4c", 0.1441, 0.25, 0.6968], ["O", "4c", 0.3347, 0.25, 0.1158], ["O", "4c", 0.4367, 0.25, 0.7533], ["O", "8d", 0.1867, 0.5336, 0.1617]], "relaxed_in": "r²SCAN+U+rVV10 (U = 1.7 eV on Mn)", "starting_structure": "a calculated one from the Materials Project"}, "ground_state": {"method": "r²SCAN+U+rVV10", "program": "dft", "energy_above_hull_meV_per_atom": 0, "magnetic_order": "antiferromagnetic"}, "notes_on_the_results": {"notes": ["It isn't an altermagnet, since an inversion takes one spin's atoms to the other's, which makes the two spins' bands the same at every k-point. Of the orders that were searched, the best altermagnet lies within 0.5 meV per Mn of it, which is too close to rank. That compares the best order of each sort on the structure and k-points of the search's rougher runs, and so leaves out what each gains by relaxing. The two oppose about the same shares of the near pairs of spins, so a list of orders by those shares may show them as one."]}}